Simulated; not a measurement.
{"material": "HfSSe on arsenene", "family": "stacked monolayers of unlike semiconductors", "design": {"first": "arsenene", "second": "HfSSe"}, "what": "The band offsets of one monolayer on another. The barrier for an electron is the second sheet's conduction edge less the first's, and for a hole the first's valence edge less the second's. Where a sheet's two faces are of different elements, the one named last faces the other sheet. A polar sheet's free structure may be given either way up. No sheet's stability was tested. Structures are Cartesian, in Å.", "method": "Each free sheet is relaxed in r²SCAN+rVV10 within its structure type, after a rough relaxation in PBEsol. Its band edges against the vacuum are HSE06's, with r²SCAN's shift by spin–orbit coupling. A slightly strained common cell, relaxed in r²SCAN+rVV10, adds the dipole that joining makes. It stands for a twisted or incommensurate stack, on which the spacing and binding depend. The sheets' mixing of states and screening of each other are left out, as are excitons, and an alloy is one ordered cell. All is in VASP, without spin polarisation.", "check_against_measurements": {"summary": "No barrier for electrons was scored against a measurement in this family. Five between dichalcogenides of Mo, W or Pt were missed by 0.07 eV on average (Baranowski 2017, Li 2021, Catanzaro 2023, Zhao 2024, Zhang 2025). The one that was found for another sheet, from MoS₂ into BN, is converted from two measurements for holes that disagree (Xing 2020, Huberich 2026), and the calculation is 1.3 eV under their mean. The barrier for holes failed its check, mostly through doubtful measurements that it missed by up to 2.8 eV, as from WSe₂ into SnS₂ (Zribi 2019). It was 0.4 to 0.5 eV too small into BN from three dichalcogenides (Ulstrup 2019, Sushko 2020, Magorrian 2022), and 0.4 too large from MoSe₂ into PbI₂ (Xiao 2020). From WS₂ into GaS it is 0.97 eV, against 0.58 for stoichiometric GaS and 0.92 for a sulphur-poor film (Lu 2021). The least change below is a guess from those misses. No binding energy was checked.", "properties": {"barrier for electrons": {"bar": "unchecked", "least_change_taken_as_resolved": "0.6 eV"}}, "failed": {"barrier for holes": "an error in a change of 1.12 eV, against a bar of 0.35 and 1.07 for predicting no change, mostly through three doubtful measurements among nine"}}, "caution": "Some of these results are doubtful; see the notes after them.", "first": {"name": "arsenene", "formula": "As", "structure_type": "a buckled honeycomb", "edges_against_the_facing_vacuum_eV": {"r2SCAN": {"valence": -5.662, "conduction": -3.724}, "HSE06": {"valence": -5.839, "conduction": -3.596}, "HSE06_with_spin_orbit_shift": {"valence": -5.713, "conduction": -3.596}}, "edges_in_this_cell's_zone": ["Γ", "0.68 Å⁻¹ from Γ"], "gap_eV": 2.117, "least_direct_gap_eV": 2.726, "vacuum_rise_from_far_to_facing_side_eV": 0.0, "before_relaxing": {"symbols": ["As", "As"], "cell": [[3.5224, 0.0, 0.0], [-1.7612, 3.050488, 0.0], [0.0, 0.0, 15.236379]], "positions": [[0.0, 0.0, 7.0], [0.0, 2.033659, 8.236379]]}, "relaxed": {"symbols": ["As", "As"], "cell": [[3.564019, 0.0, 0.0], [-1.78201, 3.086531, 0.0], [0.0, 0.0, 15.377451]], "positions": [[0.0, 0.0, 7.0], [0.0, 2.057687, 8.377451]]}}, "second": {"name": "HfSSe", "formula": "HfSeS", "structure_type": "octahedra, like CdI₂", "edges_against_the_facing_vacuum_eV": {"r2SCAN": {"valence": -6.143, "conduction": -4.984}, "HSE06": {"valence": -6.394, "conduction": -4.838}, "HSE06_with_spin_orbit_shift": {"valence": -6.246, "conduction": -4.835}}, "edges_in_this_cell's_zone": ["Γ", "M"], "gap_eV": 1.411, "least_direct_gap_eV": 2.289, "vacuum_rise_from_far_to_facing_side_eV": 0.069, "before_relaxing": {"symbols": ["S", "Hf", "Se"], "cell": [[3.6465, 0.0, 0.0], [-1.82325, 3.157962, 0.0], [0.0, 0.0, 17.129279]], "positions": [[-0.0, 2.105308, 7.0], [0.0, 0.0, 8.438812], [1.82325, 1.052654, 10.129279]]}, "relaxed": {"symbols": ["S", "Hf", "Se"], "cell": [[3.689182, 0.0, 0.0], [-1.844591, 3.194925, 0.0], [0.0, 0.0, 16.992775]], "positions": [[-0.0, 2.12995, 7.0], [-0.0, 0.0, 8.385896], [1.844591, 1.064975, 9.992775]]}}, "alignment": "type II, with electrons in HfSSe and holes in arsenene, 0.96 eV apart", "barriers_from_first_into_second_eV": {"electron": -1.158, "hole": 0.452}, "stack": {"principal_strains": [[-0.0027, -0.0027], [0.0028, 0.0028]], "spacing_A": 3.542, "rigid_binding_meV_per_A2": 13.04, "rise_of_second_sheet_by_the_dipole_eV": 0.081, "before_relaxing": {"symbols": ["As", "As", "As", "As", "As", "As", "As", "As", "As", "As", "As", "As", "As", "As", "As", "As", "As", "As", "As", "As", "As", "As", "As", "As", "As", "As", "S", "Hf", "Se", "S", "Hf", "Se", "S", "Hf", "Se", "S", "Hf", "Se", "S", "Hf", "Se", "S", "Hf", "Se", "S", "Hf", "Se", "S", "Hf", "Se", "S", "Hf", "Se", "S", "Hf", "Se", "S", "Hf", "Se", "S", "Hf", "Se"], "cell": [[12.815026, 0.0, 0.0], [-6.407513, 11.098137, 0.0], [0.0, 0.0, 21.700226]], "positions": [[-2.957313, 10.244434, 7.0], [-1.478657, 8.821596, 8.377451], [0.492886, 9.390731, 7.0], [1.971542, 7.967893, 8.377451], [3.943085, 8.537029, 7.0], [5.421742, 7.11419, 8.377451], [7.393285, 7.683326, 7.0], [8.871941, 6.260488, 8.377451], [-1.971542, 6.829623, 7.0], [-0.492886, 5.406785, 8.377451], [1.478657, 5.97592, 7.0], [2.957313, 4.553082, 8.377451], [4.928856, 5.122217, 7.0], [6.407513, 3.699379, 8.377451], [8.379056, 4.268514, 7.0], [9.857712, 2.845676, 8.377451], [-0.985771, 3.414811, 7.0], [0.492885, 1.991973, 8.377451], [2.464428, 2.561109, 7.0], [3.943085, 1.13827, 8.377451], [5.914628, 1.707406, 7.0], [7.393284, 0.284568, 8.377451], [9.364827, 0.853703, 7.0], [4.435971, 10.529002, 8.377451], [0.0, 0.0, 7.0], [-4.928856, 9.675299, 8.377451], [4.581676, 7.568758, 14.700226], [3.513757, 9.418448, 13.31433], [2.445838, 7.568758, 11.707451], [7.785432, 5.719069, 14.700226], [6.717513, 7.568758, 13.31433], [5.649595, 5.719069, 11.707451], [-1.825837, 7.568758, 14.700226], [-2.893756, 9.418448, 13.31433], [-3.961675, 7.568758, 11.707451], [1.377919, 5.719069, 14.700226], [0.31, 7.568758, 13.31433], [-0.757919, 5.719069, 11.707451], [4.581676, 3.869379, 14.700226], [3.513757, 5.719069, 13.31433], [2.445838, 3.869379, 11.707451], [7.785432, 2.01969, 14.700226], [6.717513, 3.869379, 13.31433], [5.649594, 2.01969, 11.707451], [10.989189, 0.17, 14.700226], [9.92127, 2.01969, 13.31433], [8.853351, 0.17, 11.707451], [-1.825838, 3.869379, 14.700226], [-2.893756, 5.719069, 13.31433], [8.853351, 3.869379, 11.707451], [1.377919, 2.01969, 14.700226], [0.31, 3.869379, 13.31433], [-0.757919, 2.01969, 11.707451], [4.581675, 0.17, 14.700226], [3.513757, 2.01969, 13.31433], [2.445838, 0.17, 11.707451], [1.377919, 9.418448, 14.700226], [6.717513, 0.17, 13.31433], [-0.757918, 9.418448, 11.707451], [-5.029594, 9.418448, 14.700226], [0.31, 0.17, 13.31433], [5.649595, 9.418448, 11.707451]]}, "relaxed": {"symbols": ["As", "As", "As", "As", "As", "As", "As", "As", "As", "As", "As", "As", "As", "As", "As", "As", "As", "As", "As", "As", "As", "As", "As", "As", "As", "As", "S", "Hf", "Se", "S", "Hf", "Se", "S", "Hf", "Se", "S", "Hf", "Se", "S", "Hf", "Se", "S", "Hf", "Se", "S", "Hf", "Se", "S", "Hf", "Se", "S", "Hf", "Se", "S", "Hf", "Se", "S", "Hf", "Se", "S", "Hf", "Se"], "cell": [[12.815026, 0.0, 0.0], [-6.407513, 11.098137, 0.0], [0.0, 0.0, 21.917974]], "positions": [[-2.960155, 10.246081, 7.013379], [-1.482601, 8.816028, 8.386275], [0.487118, 9.395426, 7.004922], [1.965792, 7.971671, 8.380701], [3.944362, 8.540732, 7.010448], [5.419363, 7.117692, 8.39501], [7.394149, 7.682269, 7.015549], [8.872363, 6.252656, 8.392435], [-1.975358, 6.825824, 7.004241], [-0.489451, 5.403632, 8.37706], [1.481781, 5.977098, 7.0], [2.962456, 4.559027, 8.384867], [4.935321, 5.125244, 7.009292], [6.40913, 3.699761, 8.396319], [8.379711, 4.263463, 7.010726], [9.860596, 2.842891, 8.394524], [-0.985039, 3.408222, 7.006981], [0.499418, 1.992511, 8.391669], [2.469205, 2.561341, 7.010698], [3.9457, 1.138629, 8.396719], [5.913541, 1.709383, 7.011484], [7.387943, 0.285491, 8.394107], [9.362164, 0.852804, 7.013113], [4.433801, 10.53221, 8.395856], [0.000524, -0.001224, 7.013446], [-4.929489, 9.67387, 8.398152], [4.585133, 7.567018, 14.917457], [3.514062, 9.419306, 13.535062], [2.450125, 7.564356, 11.942785], [7.784374, 5.71991, 14.915148], [6.717005, 7.569444, 13.533763], [5.648685, 5.715332, 11.929968], [-1.826827, 7.570075, 14.917572], [-2.89486, 9.418107, 13.534437], [-3.961352, 7.57365, 11.931683], [1.377522, 5.718008, 14.916192], [0.309396, 7.569538, 13.538672], [-0.761532, 5.722635, 11.943871], [4.582723, 3.870118, 14.917617], [3.515137, 5.719, 13.537536], [2.441616, 3.864135, 11.9389], [7.785837, 2.018585, 14.917065], [6.717315, 3.868883, 13.53634], [5.650421, 2.018614, 11.928112], [10.989038, 0.169055, 14.915043], [9.921073, 2.019698, 13.536009], [8.856143, 0.17066, 11.929189], [-1.828025, 3.871143, 14.917804], [-2.894675, 5.718495, 13.536692], [8.850477, 3.872047, 11.93023], [1.376723, 2.016234, 14.917528], [0.310074, 3.868064, 13.537451], [-0.763245, 2.020208, 11.932506], [4.580469, 0.171065, 14.915147], [3.514093, 2.019096, 13.535682], [2.44439, 0.17109, 11.926891], [1.379734, 9.422255, 14.917974], [6.717682, 0.170756, 13.536578], [-0.752639, 9.421884, 11.937252], [-5.029817, 9.421932, 14.917088], [0.310671, 0.169697, 13.532353], [5.651089, 9.416265, 11.927429]]}}, "notes_on_the_results": {"warnings": ["One barrier is too near zero for this method to settle the type of alignment."]}, "run_times": ["r²SCAN+rVV10 relaxation of a free sheet in VASP, on 9×9 k-points, 2 runs (2 to 3 atoms): 162 to 1,118 s each on 16 vCPUs (AMD EPYC).", "r²SCAN and HSE06 bands of a free sheet in VASP, on 18×18 k-points (2 atoms): 73 s on 16 vCPUs (AMD EPYC).", "r²SCAN bands of a free sheet with spin–orbit coupling in VASP, on 36×36 k-points (2 atoms): 79 s on 16 vCPUs (AMD EPYC).", "r²SCAN and HSE06 bands of a free sheet in VASP, on 12×12 k-points (3 atoms): 145 s on 16 vCPUs (Intel Xeon).", "r²SCAN bands of a free sheet with spin–orbit coupling in VASP, on 24×24 k-points (3 atoms): 318 s on 16 vCPUs (Intel Xeon).", "r²SCAN+rVV10 search for the stack's spacing in VASP, on 2×2 k-points (62 atoms): 832 s on 60 vCPUs (Intel Xeon).", "r²SCAN+rVV10 relaxation of the stack in VASP, on 2×2 k-points (62 atoms): 874 s on 60 vCPUs (AMD EPYC).", "r²SCAN+rVV10 energy and dipole of the stack in VASP, on 2×2 k-points (62 atoms): 460 s on 60 vCPUs (Intel Xeon).", "r²SCAN+rVV10 energy and dipole of the stack's lower sheet in VASP, on 2×2 k-points (26 atoms): 184 s on 60 vCPUs (AMD EPYC).", "r²SCAN+rVV10 energy and dipole of the stack's upper sheet in VASP, on 2×2 k-points (36 atoms): 629 s on 60 vCPUs (AMD EPYC)."]}